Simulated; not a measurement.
{"formula": "SrGe(PO4)2", "space_group": "C2/m", "property": "vacancy", "of": {"defect": "O vacancy", "site": ["O", "4i", 0.2318, 0, 0.5476], "charge": 0}, "method": {"name": "r²SCAN supercell, relaxed in a fixed cell", "program": "dft", "known_error": "In 25 pure metals the vacancy's energy was 0.3 eV from the measured one on average and up to 1.1 eV off, and O's in twelve oxides 0.8 eV and up to 1.9; no alloy or metallic compound was checked, and of magnetic compounds only two oxides, whose O vacancies were 0.3 and 0.9 eV too high."}, "notes": ["It is in a supercell of 96 atoms that repeats every 10.3 Å.", "In the compound the chemical potential of O is at most its element's, and wherever it is lower, the vacancy costs less by as much.", "Only the neutral defect was calculated, though in a crystal with a gap a charged one may cost less.", "An element's sites are numbered in the order in which the structure lists them.", "The remaining notes are on the crystal's structure and ground state.", "A measured crystal that otherwise matches it is reported with a distortion to a lower symmetry, which the calculated one lacks.", "The gap in r²SCAN is typically 20 to 30% too narrow, by our tests."], "structure": {"cell": {"a": 7.851, "b": 5.091, "c": 7.35, "beta": 94.3}, "sites": [["Sr", "2a", 0, 0, 0], ["Ge", "2c", 0, 0, 0.5], ["P", "4i", 0.368, 0, 0.7067], ["O", "4i", 0.2318, 0, 0.5476], ["O", "4i", 0.3088, 0, 0.8971], ["O", "8j", 0.0183, 0.252, 0.3131]], "relaxed_in": "r²SCAN", "starting_structure": "a calculated one from the Materials Project"}, "values": {"formation_energy_with_its_atom_put_in_its_element_eV": 4.41, "the_same_with_no_atom_moved_eV": 5.0, "element_as": "O₂ molecules", "change_of_net_moment_muB": 0.0}, "ground_state": {"method": "r²SCAN", "program": "dft", "energy_above_hull_meV_per_atom": 0, "magnetic_order": "none"}, "notes_on_the_results": {"notes": ["Of the sites that DFT relaxed, the cheapest is O1.", "Relaxing moves the nearest atoms: 1 P by 0.27 Å inwards; 1 Ge by 0.21 Å inwards. The only distance that shortens by 0.4 Å or more, to under 3.6 Å, is Ge–P, from 3.16 to 2.67 Å.", "The crystal's gap in r²SCAN is 5.26 eV, and the vacancy leaves 2.0 empty states in it, about 4.5 eV above the valence band. Its filled levels lie up to about 0.2 eV above the valence band, so any electrons that it frees lie there or lower.", "A learned potential (PET-OMat) gave DFT its first guesses, and found no other low minimum by pushing the atoms around this vacancy. Also relaxed: O2, 0.21 eV higher (its largest move is P's 0.18 Å and its highest filled level lies about 1.1 eV above the valence band); O3, 0.34 eV higher (its largest move is O's 0.70 Å, its shortest new contact is Ge–P at 2.55 Å and its highest filled level lies about 0.4 eV above the valence band)."]}, "run_times": {"this_property": ["The learned potential PET-OMat, relaxations of a supercell with a vacancy (95 atoms, 3 defect positions): 1.7 min on 16 vCPUs (Intel Xeon).", "r²SCAN relaxation in a fixed cell, 5 runs (6 k-points): from 18 s (95 atoms, 6 steps) to 61 s (95 atoms, 9 steps) on 16 vCPUs, summing to 3.0 min.", "r²SCAN single point, 12 runs (95 atoms): from 21 s (6 k-points) to 48 s (6 k-points, spin-polarised) on 16 vCPUs, summing to 7.5 min.", "r²SCAN single point, 2 runs (12 atoms): 9 s (48 k-points) and 15 s (128 k-points) on 4 vCPUs (Intel Xeon).", "Together these used 3.3 vCPU-hours.", "Its runs, timed or not, include those on the perfect crystal, but not any shared ones behind its element's energy."]}}